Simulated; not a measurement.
{"formula": "Ag8ZnGa2", "space_group": "C2/m", "property": "Bader charges", "method": {"name": "r²SCAN, with Bader's analysis of the density", "program": "our DFT code", "known_error": "In our tests on over 100 crystals, our DFT code's and VASP's mean charges of an element differed by 0.01 e in the median, and by about 0.3 e at most, in perchlorates, where our DFT code's match a calculation with all the electrons."}, "notes": ["A Bader charge is not an oxidation state: in a salt it's usually smaller, and in an alloy it also counts how the atoms share the space.", "Our own script averages the atoms' charges, and gives any maximum of the density on a bond between two like atoms of a non-metal or metalloid to those atoms.", "Electrons between the atoms, as in an electride, count as an atom's unless the density has a maximum there."], "structure": {"cell": {"a": 14.472, "b": 4.149, "c": 6.375, "beta": 105.98}, "sites": [["Ag", "4i", 0.093, 0, 0.4523], ["Ag", "4i", 0.1796, 0, 0.9211], ["Ag", "4i", 0.3605, 0, 0.8051], ["Ag", "4i", 0.4537, 0, 0.2658], ["Zn", "2a", 0, 0, 0], ["Ga", "4i", 0.2771, 0, 0.3571]], "relaxed_in": "r²SCAN", "starting_structure": "a calculated one from the Alexandria database"}, "values": {"mean_charges_e": {"Ag": -0.1, "Zn": 0.33, "Ga": 0.24}, "mean_basin_volumes_Å3": {"Ag": 17.4, "Zn": 13.9, "Ga": 15.4}}, "ground_state": {"method": "r²SCAN", "program": "our DFT code", "energy_above_hull_meV_per_atom": 28, "magnetic_order": "none"}, "run_times": {"this_property": ["Our DFT code, r²SCAN single point with Bader charges (11 atoms, 512 k-points): 21 s on 16 vCPUs (AMD EPYC)."]}}